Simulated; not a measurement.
{"formula": "BaPb2(CO3)2F2", "space_group": "R-3m", "property": "surface energy and band edges", "of": {"face": "(0 1 -1 2)", "termination": "F, with PbO at 0.80 Å and C at 2.00 Å beneath it as cut"}, "method": {"name": "r²SCAN+rVV10 on a slab, with HSE06 for the band edges that are marked so", "program": "dft", "known_error": "In our tests on ten faces, ionisation energies were on average 0.4 eV off in HSE06 and 0.8 in r²SCAN, and up to 1.1 and 1.7 too low (MgO), and seven faces' affinities 0.3 and 0.4 eV off on average, and up to 0.9 and 1.2; the surface energy is untested."}, "notes": ["The band edges are the crystal's own, and leave out the face's states in the gap.", "Layers, chains or molecules can stay where the learned potential left them, with forces under the limit, so the outer atoms' moves are unsure.", "The cut isn't flat, but goes round some atoms.", "The cut breaks 9.4 Ba–F (3.02 Å), 9.4 Pb–O (2.63 Å) and 4.7 Ba–O (2.82 Å) bonds per nm², for the two new faces together.", "The slab is bare and stoichiometric. A learned potential (PET-OMat) chose its cut and starting positions, from which r²SCAN+rVV10 relaxed it, with its middle held. A reconstruction may have been missed.", "The remaining notes are on the crystal's structure and ground state.", "The gap in r²SCAN+rVV10 is typically 20 to 30% too narrow, by our tests.", "With spin–orbit coupling a gap in r²SCAN+rVV10 is usually too narrow, so it needn't be nearer the real one than the gap without."], "values": {"surface_energy_J_per_m2": 0.53, "ionisation_energy_eV": 6.54, "electron_affinity_eV": 1.85, "ionisation_energy_hse06_eV": 7.03, "electron_affinity_hse06_eV": 1.6, "gap_at_face_eV": 4.04, "filled_surface_states_above_valence_top_eV": 0.24, "empty_surface_states_below_conduction_bottom_eV": 0.41, "tensile_surface_stress_averaged_over_directions_N_per_m": 0.5, "outer_atoms_move_out_from_slab_middle_A": {"F": -0.53}}, "structure": {"cell": {"a": 5.149, "c": 23.158}, "sites": [["Ba", "3a", 0, 0, 0], ["Pb", "6c", 0, 0, 0.2149], ["C", "6c", 0, 0, 0.4299], ["O", "18h", 0.1442, 0.8558, 0.5691], ["F", "6c", 0, 0, 0.3106]], "relaxed_in": "r²SCAN+rVV10", "starting_structure": "a measured one from the Crystallography Open Database", "slab": {"atoms": 65, "thickness_A": 20.8, "surface_cell": {"a": 5.15, "b": 8.27, "gamma": 90.0}}}, "ground_state": {"method": "r²SCAN+rVV10", "program": "dft", "energy_above_hull_meV_per_atom": 0, "magnetic_order": "none"}, "notes_on_the_results": {"notes": ["The values leave out spin–orbit coupling, which takes the crystal's gap from 4.69 to 4.29 eV, and can move both band edges."]}, "run_times": {"this_property": ["The learned potential PET-OMat, first guess at the structure, which DFT may not use (13 atoms): 10 s on 4 vCPUs (Intel Xeon).", "The learned potential PET-OMat, screening and relaxations of candidate slabs, 3 runs (at most 128 atoms): from 2.1 min (1 face) to 4.8 min (12 faces) on 16 vCPUs (AMD EPYC), summing to 9.1 min.", "r²SCAN+rVV10 relaxation in a fixed cell, 6 runs (cell with vacuum): from 11 s (26 atoms, 16 k-points, 5 steps) to 76 s (65 atoms, 8 k-points, 9 steps) on 16 vCPUs (Intel Xeon), summing to 3.7 min.", "r²SCAN+rVV10 single point, 6 runs: from 6 s (13 atoms, 4×4×4 k-mesh) to 26 s (39 atoms, 16 k-points, cell with vacuum) on 4 vCPUs (Intel Xeon), summing to 78 s.", "r²SCAN+rVV10 single point, 6 runs (cell with vacuum): from 11 s (39 atoms, 6 k-points) to 31 s (65 atoms, 12 k-points) on 16 vCPUs (Intel Xeon), summing to 2.2 min.", "r²SCAN+rVV10 single point with band energies, 3 runs (cell with vacuum): from 13 s (39 atoms, 16 k-points, bands at 12 k-points) to 70 s (65 atoms, 12 k-points, bands at 22 k-points) on 16 vCPUs (Intel Xeon), summing to 2.5 min.", "r²SCAN+rVV10 single point with band energies, 2 runs (13 atoms, bands at 1 k-point): 7 s (32 k-points) and 7 s (49 k-points) on 4 vCPUs (Intel Xeon).", "HSE06 single point with band energies (13 atoms, 32 k-points, bands at 4 k-points): 13 s on 16 vCPUs (AMD EPYC).", "HSE06 single point, 3 runs (cell with vacuum): from 20 s (26 atoms, 9 k-points) to 76 s (39 atoms, 9 k-points) on 16 vCPUs (Intel Xeon), summing to 2.6 min.", "Together these used 5.5 vCPU-hours.", "These runs were for 3 cuts of its faces together."]}}